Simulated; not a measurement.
{"formula": "HfNi2As", "space_group": "P6_3/mmc", "property": "optical response and colour of a metal", "method": {"name": "r²SCAN", "program": "dft", "known_error": "In our tests on 21 metals, its reflectance near 633 nm missed the measured one by 4 percentage points in the median, but by 19 to 28 in copper, TiN and AuAl₂, and in an earlier test by 38 in VN."}, "notes": ["The spectrum is that of independent particles, without local fields or spin–orbit coupling. The free electrons' damping isn't calculated, but taken as 0.1 eV. The transitions between bands are smeared by 0.1 eV, and their lifetimes, which would smooth peaks and dips, are left out.", "A reflectance is a flat surface's at normal incidence, and the colour is that of its mirror reflection in daylight. They and ε are means over polarisations. The film is free-standing and has that mean ε, and the sunlight is AM1.5G. The sphere is far smaller than the wavelength, and a value for a range is a mean over photon energy. The dip is the lowest clear local minimum from 390 to 750 nm, and its place is only rough.", "The lowest plasmon is taken as the first energy at which ε₁ rises through zero with an ε₂ under 2, or under 5 if that zero is sharp. The strongest peak of energy loss can lie far higher. Over 8 eV ε₁ often grazes zero, so the plasmon can be many eV wide, and another zero could have counted. Its energy hasn't been tested against measurement."], "values": {"unscreened_plasma_energy_of_free_electrons_eV": 3.65, "least_unscreened_plasma_energy_over_polarisations_eV": 2.79, "polarisation_of_plasmon_and_onset": "across c", "lowest_plasmon_eV": 19.27, "interband_onset_eV": null, "reflectance_percent": {"450 nm": 40, "550 nm": 45, "633 nm": 46, "650 nm": 45}, "permittivity_at_633_nm": {"ε1": 9.9, "ε2": 17}, "dip_in_reflectance": {"wavelength_nm": 460, "reflectance_percent": 40}, "interband_ε2": {"0.5 eV": 9.4, "0.75 eV": 21, "1 eV": 26, "1.25 eV": 19, "1.5 eV": 14, "2 eV": 17, "3 eV": 15, "5 eV": 13}, "colour_CIELAB": {"L*": 73, "a*": 1, "b*": 4, "C*": 4}, "sunlight_absorbed_by_an_opaque_piece_percent": 52, "daylight_through_a_10_nm_film_percent": 27, "width_of_hyperbolic_range_eV": 0.0, "absorption_of_a_small_sphere_in_water_um2_per_um3": {"400 to 700 nm": 11, "700 to 1350 nm": 5.6}, "mean_interband_ε2_from_800_to_2500_nm": 19}, "structure": {"cell": {"a": 3.985, "c": 8.139}, "sites": [["Hf", "2c", "1/3", "2/3", 0.25], ["Ni", "4f", "1/3", "2/3", 0.5892], ["As", "2a", 0, 0, 0]], "relaxed_in": "r²SCAN", "starting_structure": "a guess, made by putting other elements into another crystal's structure, and relaxing or resizing it with learned potentials"}, "ground_state": {"method": "r²SCAN", "program": "dft", "energy_above_hull_meV_per_atom": 62, "magnetic_order": "none"}, "notes_on_the_results": {"notes": ["The free electrons' plasma energy is 3.65 eV (4.0 across c and 2.8 along c). The plasmon is given for light polarised across c, where the crystal conducts best. That polarisation's ε₁ first rises through zero at 0.63 eV, but with an ε₂ of 24 that is too damped to count as a plasmon. The lowest zero that is sharp, or has little loss, is the plasmon at 19.27 eV. By axis, the lowest plasmons are: none under 8 eV (a zero at 0.63 eV is too damped) across c and 0.66 eV along c.", "Up to 8 eV, the mean ε₂ of the transitions between bands has local peaks of 26 at 1.0 eV, 18 at 2.1 eV and 17 at 3.2 eV. For light polarised across c, the ε₂ of the transitions between bands is already over 1 at 0.3 eV, the lowest energy that is looked at, so no onset is given. A clear window, in which it stays under 1 just above the plasmon, is looked for only where the plasmon lies under 5 eV.", "At 633 nm, depending on the polarisation, it reflects 45% across c and 47% along c, a contrast of 2 points.", "Between 0.5 and 5 eV, a small sphere of it in water absorbs with its most prominent peak at 0.63 eV, where its cross-section for each volume is 6.3 μm² per μm³ and ε is −3.3 + 5.0i for the polarisation that absorbs most. By 5 eV that cross-section has risen further, to 36. The sphere's plasmon needs ε₁ near −3.5 and a small ε₂.", "From 6.60 eV to 7.16 eV, ε₁ is negative for one polarisation and positive for another, and that is the widest of several such stretches. But to count as hyperbolic it has to be larger in size than ε₂ in both, and no such range is 0.05 eV wide. Within that stretch it comes nearest at 6.86 eV, where ε is −3.6 + 9.3i across c and 2.9 + 7.5i along c."]}, "run_times": {"this_property": ["r²SCAN single point with independent-particle optics (8 atoms, 726 k-points, 144 bands, k·p interpolation between the k-points): 92 s on 4 vCPUs (AMD EPYC)."]}}